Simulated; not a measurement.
{"step": "SiF2I2* → SiFI2* + F*", "face": "tetragonal WSi₂(112)", "about": "Part of a network of reactions for the thermal atomic layer deposition of WSi2 on itself. The slab was cut from the crystal at rev-vdW-DF2's lattice (a = 3.226, c = 7.858 Å), and is 8.4 Å thick, with its lowest 57% of atoms held and Si outermost. In rev-vdW-DF2 it had the lowest surface energy of 19 endings of 9 low-index faces that aren't polar, each in its smallest cell, at chemical potentials midway between those of the film's equilibria with its two neighbouring solids. In rev-vdW-DF2's tests of this slab with Cl, CO and an adatom, a finer k-mesh than the energies' moved an energy of adsorption by up to 0.005 eV (0.3%), a wider cell (where the site was the same) by 0.04 eV (2.4%), and more held layers by 0.09 eV (5.5%), where the percentages are of those energies' mean size. Its outer atoms shift off their symmetric places, in patterns that lie within 0.02 eV a cell of one another. The film is taken to be this form of the crystal, though it may grow in another, or be amorphous.", "method": "Plane-wave PAW DFT in our DFT code. rev-vdW-DF2 made the structures and vibrations, from starts that learned potentials proposed, and r²SCAN+rVV10, optB88-vdW and RPBE are single points on those structures. optB88-vdW is close kin to rev-vdW-DF2, so their agreement shows little, and RPBE has no dispersion, so it binds large fragments too weakly. A star marks what is adsorbed. Each fragment is alone in its cell on a clean face, where a film that grows is crowded and rough. Energies are electronic, with no zero-point energy unless they say so. The slab is W24Si60, with its lowest 48 atoms held, in a cell of 1.24 nm² by 27.5 Å, with a dipole correction. Its k-mesh is 2×2 shifted for structures and 3×3 for energies, which are extrapolated from a Gaussian smearing of 0.2 eV. Each energy had a search for lower electronic states. rev-vdW-DF2's also tested for a magnet, and the other methods have spin only where it found one. Wavenumbers are with the slab held still, so by the reduced mass the stretch of a bond to one of its atoms is too low, by up to about half where that atom is much the lighter. Reactants and products are each at their lowest found, and apart, from runs that aren't among those timed here. For a metal complex that any cycle doses, a whole silane, H2, O2, O3 and N2O, that is only among the forms in which it lands from the gas. Free molecules and solids were relaxed in rev-vdW-DF2 too, in cells and meshes of their own, and each method has one cutoff for them and the slab. Atoms count as bonded within 1.22 times the sum of their covalent radii plus 0.1 Å, and hollows of different stacking aren't told apart.", "search": "The learned potential PET-MAD began 36 scans and 80 guesses with the bonds half made, and refined the lowest, which it also tried at 24 other places. Another learned potential climbed from 32 copies of the lowest tops. DFT tried 3 of the lowest paths, and a lower one may exist. Moves between sites and conformers are taken to be faster than the step. One calculator jumped between all these structures, which is the likely cause of any warning on its trajectory's energy.", "known_errors": ["Against 15 barriers of small molecules on Ru, Rh, Ir and NiAl, derived from measurements (three are those of functionals that match molecular beams, one of them RPBE), the mean absolute error was 0.41 eV (46% of the mean size) in rev-vdW-DF2, 0.50 (55%) in r²SCAN+rVV10, 0.35 (39%) in optB88-vdW and 0.16 (18%) in RPBE. On average rev-vdW-DF2 put the 7 from the gas 0.56 eV (77%) too low, the 5 splittings on the surface 0.29 eV (31%) too low and the 3 recombinations 0.28 eV (22%) too high. In rev-vdW-DF2, 29 differences between them of over 0.2 eV (0.87 on average) were 58% off, and 86% had the right sign. So rev-vdW-DF2 missed our pass mark (0.2 eV and 25%, with differences under 50% off and 85% right in sign). RPBE met it. Trends between faces are barely tested. No measured case had a halogen, a precursor or a large ligand, or was on Mo or a silicide.", "A random 162 steps were searched again on PET-MAD alone, about three times as hard and from another seed. In rev-vdW-DF2 its top was over 0.1 eV lower (about 14% of a typical barrier) in 24, and that much higher in 11. Only 10 of the lower ones were converged saddles that lead to the products, and those were at most 0.5 eV lower.", "As a test of the program alone, VASP made r²SCAN+rVV10 single points on the same structures for 1099 steps of smaller fragments without spin. Its barriers differed from our DFT code's by a mean 0.004 eV (0.6% of their mean size), and by at most 0.03."], "outcome": "The top is a saddle that was converged on DFT's forces, with a negative curvature along its mode. DFT relaxations from its two sides gave the structures before and after it. Those could stop at 0.05 eV/Å, so either may be a shelf and no true minimum.", "top_above_the_reactants_eV": {"rev-vdW-DF2": 0.74, "r²SCAN+rVV10": 0.9, "optB88-vdW": 0.78, "RPBE": 1.11, "range": "0.37 eV, 42% of their mean size (0.16 eV without RPBE)"}, "top_above_the_free_molecule_eV": {"rev-vdW-DF2": 0.18, "r²SCAN+rVV10": 0.34, "optB88-vdW": 0.12, "RPBE": 1.37, "range": "1.25 eV, 249% of their mean size (0.22 eV without RPBE)", "signs": "agree"}, "reaction_energy_eV": {"rev-vdW-DF2": -1.44, "r²SCAN+rVV10": -1.59, "optB88-vdW": -1.3, "RPBE": -1.21, "range": "0.38 eV, 27% of their mean size (0.29 eV without RPBE)", "signs": "agree"}, "rates": {"about": "By transition-state theory, at kT/h over the highest in free energy of the top and the two sides, with no tunnelling, diffusion or count of equivalent paths. Where two fragments meet, a constant is per site, and is to be multiplied by both coverages. The adsorbate's atoms vibrate harmonically on a rigid slab, with imaginary modes and those under 50 cm⁻¹ raised to that, which understates the entropy of what is loosely bound.", "°C": [200, 300, 400], "forward": {"rev-vdW-DF2_zero_point_change_to_the_top_eV": -0.05, "rev-vdW-DF2_prefactor_over_the_top_at_300_°C_per_s": "6.4e+12", "log10_rate_constant_per_s": {"rev-vdW-DF2": [5.4, 6.8, 7.7], "r²SCAN+rVV10": [3.7, 5.3, 6.5], "optB88-vdW": [5.0, 6.4, 7.4], "RPBE": [1.5, 3.5, 4.9], "range": [3.9, 3.3, 2.8], "range_without_RPBE": [1.7, 1.5, 1.2]}}, "backward": {"rev-vdW-DF2_zero_point_change_to_the_top_eV": -0.02, "rev-vdW-DF2_prefactor_over_the_top_at_300_°C_per_s": "1.4e+13", "log10_rate_constant_per_s": {"rev-vdW-DF2": [-9.9, -5.8, -3.0], "r²SCAN+rVV10": [-13.3, -8.6, -5.4], "optB88-vdW": [-8.9, -5.0, -2.3], "RPBE": [-11.3, -7.0, -4.0], "range": [4.4, 3.6, 3.1], "range_without_RPBE": [4.4, 3.6, 3.1]}}, "from_the_gas": {"about": "Of an ideal gas that is trapped at every collision, and then either leaves or takes this step, on 15 sites a nm².", "collisions_per_site_and_s_at_10_Pa": [4500.0, 4100.0, 3800.0], "log10_chance_per_collision": {"rev-vdW-DF2": [-6.3, -5.8, -5.4], "r²SCAN+rVV10": [-8.0, -7.2, -6.6], "optB88-vdW": [-5.7, -5.3, -5.0], "RPBE": [-18.9, -16.2, -14.3], "range": [13.2, 10.9, 9.3], "range_without_RPBE": [2.3, 1.9, 1.6]}}}, "in_rev-vdW-DF2": {"apart": {"SiF2I2*": "no bond to the slab", "F*": "F to 1 Si", "SiFI2*": "Si to 2 Si and 1 W; I to 1 Si (×2)"}, "along_the_path": {"before": {"eV_against_the_top_on_the_structures_mesh": -0.77, "parting_Si2–F3_Å": 1.6, "bonded": "no bond to the slab"}, "top": {"eV_against_the_top_on_the_structures_mesh": 0.0, "parting_Si2–F3_Å": 1.86, "bonded": "F to 1 Si"}, "after": {"eV_against_the_top_on_the_structures_mesh": -1.46, "parting_Si2–F3_Å": 3.31, "bonded": "Si to 2 Si and 1 W; F to 1 Si; I to 1 Si (×2)"}}, "at_the_top": {"bonds_to_the_slab_Å": {"F3–Si(s)": [1.87]}, "own_bonds_Å": {"F1–Si2": 1.61, "Si2–F3": 1.86, "Si2–I4": 2.55, "Si2–I5": 2.57}, "bader_charge_e": -0.63, "bader_charges_e": {"F1": -0.85, "Si2": 1.8, "F3": -0.91, "I4": -0.34, "I5": -0.32}, "work_function_eV": {"clean": 4.63, "with_it": 5.1}, "largest_move_of_a_slab_atom_Å": 0.09, "wavenumbers_cm-1": "129i 18 25 27 37 48 61 117 130 182 188 271 361 423 808", "structure_Å": "F1 0.00 0.00 3.98; Si2 -0.41 -0.47 2.49; F3 0.88 0.70 1.83; I4 0.34 -2.90 2.66; I5 -2.86 0.33 2.55; Si(s) 1.18 0.84 -0.01"}}, "notes": ["SiF2I2* is taken as it lands from the gas, with no full bond from its Si to the slab. A form with one may be much lower, and may be the one in which it lands on another face.", "In RPBE the reactant lies above the free molecule at this structure, so that method's rates here mean little."], "doubts": ["Some of these results are doubtful; see the notes after them."], "notes_on_the_results": {"doubts": ["SiFI2* moves distant atoms of the slab by up to 0.47 Å, so its energy may include a change of the face itself."]}, "run_times": ["a search for a fragment's poses with the learned potential PET-MAD (89 atoms): 785 s on 16 vCPUs (AMD EPYC).", "a search for a step's saddles with the learned potential PET-MAD (89 atoms): 3,019 s on 16 vCPUs (AMD EPYC).", "rev-vdW-DF2 search for a saddle and its ends in our DFT code, with the learned potential PET-MAD choosing the steps (89 atoms): 1,075 s on 16 vCPUs (AMD EPYC).", "rev-vdW-DF2 relaxation of a slab in our DFT code (84 atoms): 26 s on 16 vCPUs (AMD EPYC).", "rev-vdW-DF2 single point on a slab in our DFT code, with a search for lower electronic states, 3 runs (84 to 89 atoms): 15 to 322 s each on 16 vCPUs (AMD EPYC).", "r²SCAN+rVV10 single point on a slab in our DFT code, with a search for lower electronic states, 2 runs (84 to 89 atoms): 90 to 114 s each on 16 vCPUs (AMD EPYC).", "optB88-vdW single point on a slab in our DFT code, with a search for lower electronic states, 2 runs (84 to 89 atoms): 30 to 126 s each on 16 vCPUs (AMD EPYC, Intel Xeon).", "RPBE single point on a slab in our DFT code, with a search for lower electronic states, 2 runs (84 to 89 atoms): 25 to 39 s each on 16 vCPUs (AMD EPYC, Intel Xeon).", "searches for saddles and their ends with a learned potential, and not DFT (89 atoms): 26 s on one shared H100.", "rev-vdW-DF2 force constants of an adsorbate by finite differences in our DFT code (89 atoms): 353 s on 16 vCPUs (AMD EPYC)."]}